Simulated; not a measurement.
{"material": "amorphous La₀.₈Hf₀.₂O₁.₆ on 4H-SiC", "family": "amorphous insulators on GaN and silicon carbide", "design": {"channel": "4H-SiC", "host": "La", "guest": "Hf", "share": 0.2, "nitrogen": 0}, "what": "one periodic stack of amorphous La₀.₈Hf₀.₂O₁.₆ and 4H-SiC(0001), with two interfaces", "formula": "Hf7La28C120H24O68Si120", "method": "Quenched from the melt with the learned potential PET-MAD, and partly relaxed in r²SCAN with the channel's inner planes held. The barriers use this stack's line-up, HSE06 edges for the channel, and dielectric-dependent PBE0 edges for the vibrating glass. The channel is two mirrored halves, whose backs are capped with hydrogen and face each other across a gap.", "check_against_measurements": {"summary": "Barriers for holes were compared with 18 photoemission values from three groups, mostly of simple oxides on GaN. A change of insulator within one group's values was 0.63 eV off, against 1.03 eV for predicting no change, but among the metal oxides alone it was hardly better than predicting no change. Barriers for electrons failed the same check (1.6 eV off, no better than no change), and oxynitrides, the interface's own dipole and the other properties are unchecked.", "properties": {"barrier for holes": {"bar": "missed, with an error in a change of 0.63 eV, where 0.5 was allowed and predicting no change gives 1.03", "least_change_taken_as_resolved": "0.65 eV"}}, "failed": {"barrier for electrons": "an error in a change of 1.63 eV, against a bar of 0.50 and 1.60 for predicting no change"}}, "known_limit": "Against 12 measured cases on GaN and SiC, ten of this method's conduction edges were within about 0.8 eV, as often high as low. MgO's was about 3 eV too low, and that of an oxide of Al and Ti 1.5 eV too high. So a change in the barrier for electrons between insulators was no better than predicting none.", "caveats": ["By our own rule, a cell is partly crystallised if its cations' strongest Bragg peak is over half a perfect crystal's. Glassy ones have 0.15 to 0.4 of it, and some lie between.", "The hybrid's gaps of these glasses can miss those of real films by about 2 eV either way. Silica's is 9.9 eV against a measured 8.9 (Afanas'ev and Stesmans, 2000), and MgO's barriers on GaN are 2.3 eV for holes and 0.1 for electrons, against a measured 1.2 and 2.8 (Supardan and colleagues, 2019)."], "quench_ps": 13.8, "partly_crystallised": false, "strongest_bragg_peak_of_the_cations": 0.462, "barriers_ev": {"electrons": 0.688, "holes": 1.541}, "r2scan_gap_at_one_k_point_ev": 1.132, "largest_force_left_ev_angstrom": 0.188, "structure_from_learned_potential": {"lattice_angstrom": [[9.228, 5.328, 0.0], [-9.228, 5.328, 0.0], [0.0, 0.0, 46.513]], "sites_fractional": [["Si", 0.0017, 0.5046, 0.5918], ["Si", 0.1699, 0.8358, 0.5894], ["Si", 0.9936, 0.9961, 0.5894], ["Si", 0.1663, 0.336, 0.5915], ["Si", 0.3371, 0.6718, 0.5895], ["Si", 0.3337, 0.1655, 0.5912], ["Si", 0.4957, 0.5016, 0.5902], ["Si", 0.6663, 0.834, 0.5844], ["Si", 0.505, 0.0016, 0.5877], ["Si", 0.6669, 0.3357, 0.5899], ["Si", 0.836, 0.6683, 0.5917], ["Si", 0.8332, 0.1664, 0.5893], ["C", 0.1675, 0.6677, 0.5763], ["C", 0.336, 0.0019, 0.5758], ["C", 0.1654, 0.1665, 0.5775], ["C", 0.3314, 0.5012, 0.576], ["C", 0.5004, 0.8342, 0.5738], ["C", 0.4985, 0.3345, 0.5768], ["C", 0.6678, 0.6651, 0.5764], ["C", 0.8332, 0.002, 0.5742], ["C", 0.6695, 0.1707, 0.5753], ["C", 0.8349, 0.5024, 0.5768], ["C", 0.0002, 0.833, 0.5762], ["C", 0.0002, 0.3361, 0.5772], ["Si", 0.1663, 0.6663, 0.5355], ["Si", 0.3335, 0.0006, 0.5353], ["Si", 0.1667, 0.1669, 0.536], ["Si", 0.3325, 0.4997, 0.5355], ["Si", 0.4998, 0.8332, 0.534], ["Si", 0.4993, 0.3333, 0.5357], ["Si", 0.6671, 0.666, 0.5352], ["Si", 0.8333, 0.0005, 0.5342], ["Si", 0.6675, 0.1679, 0.535], ["Si", 0.834, 0.5007, 0.5358], ["Si", 0.9999, 0.8328, 0.5355], ["Si", 0.0002, 0.3344, 0.5359], ["C", 0.1667, 0.5, 0.5216], ["C", 0.3333, 0.8333, 0.5216], ["C", 0.1667, 1.0, 0.5216], ["C", 0.3333, 0.3333, 0.5216], ["C", 0.5, 0.6667, 0.5216], ["C", 0.5, 0.1667, 0.5216], ["C", 0.6667, 0.5, 0.5216], ["C", 0.8333, 0.8333, 0.5216], ["C", 0.6667, 1.0, 0.5216], ["C", 0.8333, 0.3333, 0.5216], ["C", 0.0, 0.6667, 0.5216], ["C", 0.0, 0.1667, 0.5216], ["Si", 0.1667, 0.5, 0.4809], ["Si", 0.3333, 0.8333, 0.4809], ["Si", 0.1667, 1.0, 0.4809], ["Si", 0.3333, 0.3333, 0.4809], ["Si", 0.5, 0.6667, 0.4809], ["Si", 0.5, 0.1667, 0.4809], ["Si", 0.6667, 0.5, 0.4809], ["Si", 0.8333, 0.8333, 0.4809], ["Si", 0.6667, 1.0, 0.4809], ["Si", 0.8333, 0.3333, 0.4809], ["Si", 0.0, 0.6667, 0.4809], ["Si", 0.0, 0.1667, 0.4809], ["C", 0.1667, 0.6667, 0.4673], ["C", 0.3333, 0.0, 0.4673], ["C", 0.1667, 0.1667, 0.4673], ["C", 0.3333, 0.5, 0.4673], ["C", 0.5, 0.8333, 0.4673], ["C", 0.5, 0.3333, 0.4673], ["C", 0.6667, 0.6667, 0.4673], ["C", 0.8333, 0.0, 0.4673], ["C", 0.6667, 0.1667, 0.4673], ["C", 0.8333, 0.5, 0.4673], ["C", 0.0, 0.8333, 0.4673], ["C", 0.0, 0.3333, 0.4673], ["Si", 0.1667, 0.6667, 0.4268], ["Si", 0.3333, 0.0, 0.4268], ["Si", 0.1667, 0.1667, 0.4268], ["Si", 0.3333, 0.5, 0.4268], ["Si", 0.5, 0.8333, 0.4268], ["Si", 0.5, 0.3333, 0.4268], ["Si", 0.6667, 0.6667, 0.4268], ["Si", 0.8333, 0.0, 0.4268], ["Si", 0.6667, 0.1667, 0.4268], ["Si", 0.8333, 0.5, 0.4268], ["Si", 0.0, 0.8333, 0.4268], ["Si", 0.0, 0.3333, 0.4268], ["C", 1.0, 0.5, 0.4134], ["C", 0.1667, 0.8333, 0.4134], ["C", 0.0, 0.0, 0.4134], ["C", 0.1667, 0.3333, 0.4134], ["C", 0.3333, 0.6667, 0.4134], ["C", 0.3333, 0.1667, 0.4134], ["C", 0.5, 0.5, 0.4134], ["C", 0.6667, 0.8333, 0.4134], ["C", 0.5, 1.0, 0.4134], ["C", 0.6667, 0.3333, 0.4134], ["C", 0.8333, 0.6667, 0.4134], ["C", 0.8333, 0.1667, 0.4134], ["Si", 1.0, 0.5, 0.3726], ["Si", 0.1667, 0.8333, 0.3726], ["Si", 0.0, 0.0, 0.3726], ["Si", 0.1667, 0.3333, 0.3726], ["Si", 0.3333, 0.6667, 0.3726], ["Si", 0.3333, 0.1667, 0.3726], ["Si", 0.5, 0.5, 0.3726], ["Si", 0.6667, 0.8333, 0.3726], ["Si", 0.5, 1.0, 0.3726], ["Si", 0.6667, 0.3333, 0.3726], ["Si", 0.8333, 0.6667, 0.3726], ["Si", 0.8333, 0.1667, 0.3726], ["C", 0.1667, 0.6667, 0.3591], ["C", 0.3333, 0.0, 0.3591], ["C", 0.1667, 0.1667, 0.3591], ["C", 0.3333, 0.5, 0.3591], ["C", 0.5, 0.8333, 0.3591], ["C", 0.5, 0.3333, 0.3591], ["C", 0.6667, 0.6667, 0.3591], ["C", 0.8333, 0.0, 0.3591], ["C", 0.6667, 0.1667, 0.3591], ["C", 0.8333, 0.5, 0.3591], ["C", 0.0, 0.8333, 0.3591], ["C", 0.0, 0.3333, 0.3591], ["H", 0.1667, 0.6667, 0.3361], ["H", 0.3333, 0.0, 0.3361], ["H", 0.1667, 0.1667, 0.3361], ["H", 0.3333, 0.5, 0.3361], ["H", 0.5, 0.8333, 0.3361], ["H", 0.5, 0.3333, 0.3361], ["H", 0.6667, 0.6667, 0.3361], ["H", 0.8333, 0.0, 0.3361], ["H", 0.6667, 0.1667, 0.3361], ["H", 0.8333, 0.5, 0.3361], ["H", 0.0, 0.8333, 0.3361], ["H", 0.0, 0.3333, 0.3361], ["Si", 0.9973, 0.4975, 0.9998], ["Si", 0.1653, 0.8397, 0.9997], ["Si", 0.9927, 0.9981, 0.9989], ["Si", 0.1624, 0.3354, 0.9988], ["Si", 0.3362, 0.6725, 0.9978], ["Si", 0.3314, 0.1701, 0.9982], ["Si", 0.5027, 0.5032, 0.9991], ["Si", 0.6652, 0.8397, 0.0003], ["Si", 0.499, 0.0035, 0.0004], ["Si", 0.6668, 0.3366, 0.9998], ["Si", 0.8349, 0.6686, 0.0034], ["Si", 0.8289, 0.1662, 0.0017], ["C", 0.1664, 0.6692, 0.012], ["C", 0.3325, 0.0044, 0.0132], ["C", 0.1631, 0.1671, 0.012], ["C", 0.3336, 0.5031, 0.0119], ["C", 0.4983, 0.836, 0.0137], ["C", 0.4987, 0.3355, 0.013], ["C", 0.6663, 0.671, 0.0134], ["C", 0.8313, 0.0005, 0.0144], ["C", 0.6637, 0.1694, 0.0144], ["C", 0.8332, 0.5006, 0.0141], ["C", 0.9999, 0.837, 0.0144], ["C", 0.9983, 0.3338, 0.0142], ["Si", 0.1671, 0.6671, 0.0533], ["Si", 0.3332, 0.0011, 0.0538], ["Si", 0.166, 0.1667, 0.0533], ["Si", 0.3333, 0.5006, 0.0533], ["Si", 0.4994, 0.8335, 0.0541], ["Si", 0.4993, 0.3333, 0.0537], ["Si", 0.6668, 0.6674, 0.0542], ["Si", 0.8332, 0.9999, 0.0544], ["Si", 0.6658, 0.1671, 0.0544], ["Si", 0.8334, 0.5, 0.0545], ["Si", 0.0, 0.834, 0.0545], ["Si", 0.0001, 0.3335, 0.0542], ["C", 0.1667, 0.5, 0.0675], ["C", 0.3333, 0.8333, 0.0675], ["C", 0.1667, 1.0, 0.0675], ["C", 0.3333, 0.3333, 0.0675], ["C", 0.5, 0.6667, 0.0675], ["C", 0.5, 0.1667, 0.0675], ["C", 0.6667, 0.5, 0.0675], ["C", 0.8333, 0.8333, 0.0675], ["C", 0.6667, 1.0, 0.0675], ["C", 0.8333, 0.3333, 0.0675], ["C", 0.0, 0.6667, 0.0675], ["C", 0.0, 0.1667, 0.0675], ["Si", 0.1667, 0.5, 0.1083], ["Si", 0.3333, 0.8333, 0.1083], ["Si", 0.1667, 1.0, 0.1083], ["Si", 0.3333, 0.3333, 0.1083], ["Si", 0.5, 0.6667, 0.1083], ["Si", 0.5, 0.1667, 0.1083], ["Si", 0.6667, 0.5, 0.1083], ["Si", 0.8333, 0.8333, 0.1083], ["Si", 0.6667, 1.0, 0.1083], ["Si", 0.8333, 0.3333, 0.1083], ["Si", 0.0, 0.6667, 0.1083], ["Si", 0.0, 0.1667, 0.1083], ["C", 0.1667, 0.6667, 0.1218], ["C", 0.3333, 0.0, 0.1218], ["C", 0.1667, 0.1667, 0.1218], ["C", 0.3333, 0.5, 0.1218], ["C", 0.5, 0.8333, 0.1218], ["C", 0.5, 0.3333, 0.1218], ["C", 0.6667, 0.6667, 0.1218], ["C", 0.8333, 0.0, 0.1218], ["C", 0.6667, 0.1667, 0.1218], ["C", 0.8333, 0.5, 0.1218], ["C", 0.0, 0.8333, 0.1218], ["C", 0.0, 0.3333, 0.1218], ["Si", 0.1667, 0.6667, 0.1624], ["Si", 0.3333, 0.0, 0.1624], ["Si", 0.1667, 0.1667, 0.1624], ["Si", 0.3333, 0.5, 0.1624], ["Si", 0.5, 0.8333, 0.1624], ["Si", 0.5, 0.3333, 0.1624], ["Si", 0.6667, 0.6667, 0.1624], ["Si", 0.8333, 0.0, 0.1624], ["Si", 0.6667, 0.1667, 0.1624], ["Si", 0.8333, 0.5, 0.1624], ["Si", 0.0, 0.8333, 0.1624], ["Si", 0.0, 0.3333, 0.1624], ["C", 1.0, 0.5, 0.1758], ["C", 0.1667, 0.8333, 0.1758], ["C", 0.0, 0.0, 0.1758], ["C", 0.1667, 0.3333, 0.1758], ["C", 0.3333, 0.6667, 0.1758], ["C", 0.3333, 0.1667, 0.1758], ["C", 0.5, 0.5, 0.1758], ["C", 0.6667, 0.8333, 0.1758], ["C", 0.5, 1.0, 0.1758], ["C", 0.6667, 0.3333, 0.1758], ["C", 0.8333, 0.6667, 0.1758], ["C", 0.8333, 0.1667, 0.1758], ["Si", 1.0, 0.5, 0.2165], ["Si", 0.1667, 0.8333, 0.2165], ["Si", 0.0, 0.0, 0.2165], ["Si", 0.1667, 0.3333, 0.2165], ["Si", 0.3333, 0.6667, 0.2165], ["Si", 0.3333, 0.1667, 0.2165], ["Si", 0.5, 0.5, 0.2165], ["Si", 0.6667, 0.8333, 0.2165], ["Si", 0.5, 1.0, 0.2165], ["Si", 0.6667, 0.3333, 0.2165], ["Si", 0.8333, 0.6667, 0.2165], ["Si", 0.8333, 0.1667, 0.2165], ["C", 0.1667, 0.6667, 0.2301], ["C", 0.3333, 0.0, 0.2301], ["C", 0.1667, 0.1667, 0.2301], ["C", 0.3333, 0.5, 0.2301], ["C", 0.5, 0.8333, 0.2301], ["C", 0.5, 0.3333, 0.2301], ["C", 0.6667, 0.6667, 0.2301], ["C", 0.8333, 0.0, 0.2301], ["C", 0.6667, 0.1667, 0.2301], ["C", 0.8333, 0.5, 0.2301], ["C", 0.0, 0.8333, 0.2301], ["C", 0.0, 0.3333, 0.2301], ["H", 0.1667, 0.6667, 0.2531], ["H", 0.3333, 0.0, 0.2531], ["H", 0.1667, 0.1667, 0.2531], ["H", 0.3333, 0.5, 0.2531], ["H", 0.5, 0.8333, 0.2531], ["H", 0.5, 0.3333, 0.2531], ["H", 0.6667, 0.6667, 0.2531], ["H", 0.8333, 0.0, 0.2531], ["H", 0.6667, 0.1667, 0.2531], ["H", 0.8333, 0.5, 0.2531], ["H", 0.0, 0.8333, 0.2531], ["H", 0.0, 0.3333, 0.2531], ["O", 0.8427, 0.1162, 0.759], ["La", 0.6792, 0.1098, 0.8532], ["La", 0.2642, 0.8769, 0.8668], ["O", 0.5221, 0.5141, 0.9641], ["O", 0.0932, 0.8943, 0.6763], ["O", 0.4917, 0.5123, 0.6251], ["La", 0.3446, 0.2517, 0.8571], ["O", 0.8808, 0.3092, 0.7052], ["O", 0.3647, 0.2155, 0.9053], ["La", 0.1268, 0.0236, 0.9265], ["O", 0.9822, 0.7545, 0.9097], ["O", 0.0021, 0.5159, 0.6276], ["O", 0.6671, 0.3381, 0.625], ["O", 0.1275, 0.0216, 0.8626], ["La", 0.1416, 0.4759, 0.8606], ["O", 0.9732, 0.9772, 0.9642], ["O", 0.9768, 0.2145, 0.8402], ["La", 0.7213, 0.9149, 0.6508], ["La", 0.9647, 0.8989, 0.7177], ["O", 0.5466, 0.2521, 0.6835], ["La", 0.1305, 0.1354, 0.6564], ["O", 0.052, 0.4886, 0.7491], ["La", 0.9611, 0.3322, 0.79], ["O", 0.0608, 0.6685, 0.8519], ["O", 0.8601, 0.562, 0.6813], ["O", 0.354, 0.8659, 0.9123], ["O", 0.2827, 0.3362, 0.6857], ["O", 0.754, 0.3685, 0.8637], ["Hf", 0.3784, 0.4253, 0.7857], ["La", 0.8488, 0.4903, 0.7337], ["O", 0.6577, 0.0631, 0.9126], ["O", 0.1764, 0.3219, 0.7747], ["O", 0.8393, 0.6678, 0.6272], ["O", 0.5377, 0.8435, 0.7388], ["O", 0.0306, 0.7518, 0.7469], ["O", 0.0003, 0.489, 0.9001], ["O", 0.5769, 0.67, 0.6843], ["O", 0.1549, 0.3402, 0.9639], ["O", 0.3326, 0.1546, 0.6265], ["O", 0.4681, 0.4728, 0.828], ["La", 0.4001, 0.2288, 0.7232], ["Hf", 0.9549, 0.019, 0.8444], ["O", 0.4994, 0.0023, 0.9652], ["La", 0.6733, 0.4176, 0.8179], ["O", 0.6392, 0.2708, 0.7491], ["La", 0.9297, 0.2643, 0.9295], ["La", 0.6207, 0.4802, 0.6597], ["O", 0.9031, 0.0329, 0.6831], ["O", 0.7362, 0.7468, 0.7433], ["O", 0.3348, 0.4556, 0.8805], ["O", 0.391, 0.006, 0.7353], ["La", 0.7419, 0.6944, 0.9391], ["O", 0.8301, 0.1513, 0.6243], ["La", 0.3059, 0.5478, 0.6621], ["Hf", 0.5277, 0.6575, 0.7265], ["O", 0.3325, 0.1748, 0.9629], ["La", 0.6665, 0.0943, 0.7223], ["O", 0.8149, 0.1543, 0.9677], ["La", 0.1359, 0.6733, 0.935], ["Hf", 0.8722, 0.5784, 0.8778], ["O", 0.3127, 0.5759, 0.7168], ["La", 0.8155, 0.3012, 0.6582], ["La", 0.107, 0.3194, 0.7251], ["Hf", 0.3613, 0.7233, 0.8094], ["O", 0.6581, 0.8407, 0.9651], ["O", 0.174, 0.8371, 0.6244], ["O", 0.686, 0.5554, 0.8991], ["O", 0.4621, 0.6492, 0.7837], ["O", 0.1552, 0.8516, 0.9651], ["O", 0.6214, 0.0305, 0.6747], ["O", 0.7125, 0.2221, 0.8103], ["La", 0.337, 0.4059, 0.9287], ["O", 0.3572, 0.6919, 0.6238], ["O", 0.2665, 0.8305, 0.7945], ["La", 0.2446, 0.7463, 0.7306], ["O", 0.0896, 0.2071, 0.911], ["O", 0.7921, 0.6408, 0.8441], ["O", 0.1671, 0.3405, 0.6267], ["O", 0.9887, 0.4853, 0.965], ["La", 0.4796, 0.0804, 0.7848], ["La", 0.5813, 0.6625, 0.8653], ["O", 0.6722, 0.3436, 0.9651], ["O", 0.1917, 0.6986, 0.6788], ["O", 0.1823, 0.5228, 0.8133], ["O", 0.1487, 0.1171, 0.7277], ["O", 0.7628, 0.924, 0.8614], ["O", 0.9614, 0.9809, 0.6236], ["O", 0.3661, 0.7258, 0.8527], ["O", 0.8663, 0.5179, 0.7886], ["O", 0.4166, 0.2567, 0.7945], ["Hf", 0.0322, 0.7038, 0.656], ["O", 0.9309, 0.9256, 0.8071], ["La", 0.3963, 0.0073, 0.6576], ["La", 0.5373, 0.191, 0.9311], ["La", 0.0131, 0.7504, 0.7985], ["O", 0.447, 0.0971, 0.8496], ["O", 0.5554, 0.9217, 0.8102], ["O", 0.4729, 0.4591, 0.7463], ["Hf", 0.5288, 0.8732, 0.9339], ["La", 0.7191, 0.8897, 0.7797], ["O", 0.5584, 0.724, 0.9137], ["O", 0.5214, 0.9967, 0.622], ["O", 0.3476, 0.6898, 0.9624]]}, "structure_after_r2scan": {"lattice_angstrom": [[9.228, 5.328, 0.0], [-9.228, 5.328, 0.0], [0.0, 0.0, 46.513]], "sites_fractional": [["Si", 0.9999, 0.5007, 0.5912], ["Si", 0.1678, 0.8327, 0.5896], ["Si", 0.9974, 0.9964, 0.5896], ["Si", 0.1649, 0.3324, 0.5916], ["Si", 0.3356, 0.6713, 0.5894], ["Si", 0.3331, 0.1635, 0.5915], ["Si", 0.495, 0.5011, 0.59], ["Si", 0.6654, 0.8329, 0.5795], ["Si", 0.5053, 0.0053, 0.5877], ["Si", 0.6671, 0.3359, 0.5892], ["Si", 0.8372, 0.6676, 0.5914], ["Si", 0.8316, 0.1641, 0.5895], ["C", 0.1665, 0.6659, 0.5762], ["C", 0.3342, 0.9997, 0.5759], ["C", 0.166, 0.1657, 0.5772], ["C", 0.3304, 0.5006, 0.5763], ["C", 0.5, 0.8352, 0.574], ["C", 0.4978, 0.334, 0.5768], ["C", 0.6677, 0.6654, 0.5764], ["C", 0.8336, 0.9999, 0.5746], ["C", 0.6699, 0.1709, 0.5749], ["C", 0.8349, 0.5022, 0.5763], ["C", 0.0004, 0.8326, 0.5761], ["C", 0.9993, 0.3329, 0.5771], ["Si", 0.1659, 0.6656, 0.5356], ["Si", 0.3331, 0.0004, 0.5355], ["Si", 0.1672, 0.1666, 0.5361], ["Si", 0.3315, 0.499, 0.5357], ["Si", 0.499, 0.8335, 0.5336], ["Si", 0.4985, 0.3327, 0.5359], ["Si", 0.6672, 0.6654, 0.5345], ["Si", 0.8341, 0.0008, 0.5339], ["Si", 0.6677, 0.1685, 0.535], ["Si", 0.8345, 0.5008, 0.5357], ["Si", 0.0005, 0.8328, 0.5356], ["Si", 0.9999, 0.334, 0.536], ["C", 0.1667, 0.5, 0.5216], ["C", 0.3333, 0.8333, 0.5216], ["C", 0.1667, 1.0, 0.5216], ["C", 0.3333, 0.3333, 0.5216], ["C", 0.5, 0.6667, 0.5216], ["C", 0.5, 0.1667, 0.5216], ["C", 0.6667, 0.5, 0.5216], ["C", 0.8333, 0.8333, 0.5216], ["C", 0.6667, 1.0, 0.5216], ["C", 0.8333, 0.3333, 0.5216], ["C", 0.0, 0.6667, 0.5216], ["C", 0.0, 0.1667, 0.5216], ["Si", 0.1667, 0.5, 0.4809], ["Si", 0.3333, 0.8333, 0.4809], ["Si", 0.1667, 1.0, 0.4809], ["Si", 0.3333, 0.3333, 0.4809], ["Si", 0.5, 0.6667, 0.4809], ["Si", 0.5, 0.1667, 0.4809], ["Si", 0.6667, 0.5, 0.4809], ["Si", 0.8333, 0.8333, 0.4809], ["Si", 0.6667, 1.0, 0.4809], ["Si", 0.8333, 0.3333, 0.4809], ["Si", 0.0, 0.6667, 0.4809], ["Si", 0.0, 0.1667, 0.4809], ["C", 0.1667, 0.6667, 0.4673], ["C", 0.3333, 0.0, 0.4673], ["C", 0.1667, 0.1667, 0.4673], ["C", 0.3333, 0.5, 0.4673], ["C", 0.5, 0.8333, 0.4673], ["C", 0.5, 0.3333, 0.4673], ["C", 0.6667, 0.6667, 0.4673], ["C", 0.8333, 0.0, 0.4673], ["C", 0.6667, 0.1667, 0.4673], ["C", 0.8333, 0.5, 0.4673], ["C", 0.0, 0.8333, 0.4673], ["C", 0.0, 0.3333, 0.4673], ["Si", 0.1667, 0.6667, 0.4268], ["Si", 0.3333, 0.0, 0.4268], ["Si", 0.1667, 0.1667, 0.4268], ["Si", 0.3333, 0.5, 0.4268], ["Si", 0.5, 0.8333, 0.4268], ["Si", 0.5, 0.3333, 0.4268], ["Si", 0.6667, 0.6667, 0.4268], ["Si", 0.8333, 0.0, 0.4268], ["Si", 0.6667, 0.1667, 0.4268], ["Si", 0.8333, 0.5, 0.4268], ["Si", 0.0, 0.8333, 0.4268], ["Si", 0.0, 0.3333, 0.4268], ["C", 1.0, 0.5, 0.4134], ["C", 0.1667, 0.8333, 0.4134], ["C", 0.0, 0.0, 0.4134], ["C", 0.1667, 0.3333, 0.4134], ["C", 0.3333, 0.6667, 0.4134], ["C", 0.3333, 0.1667, 0.4134], ["C", 0.5, 0.5, 0.4134], ["C", 0.6667, 0.8333, 0.4134], ["C", 0.5, 1.0, 0.4134], ["C", 0.6667, 0.3333, 0.4134], ["C", 0.8333, 0.6667, 0.4134], ["C", 0.8333, 0.1667, 0.4134], ["Si", 1.0, 0.5, 0.3726], ["Si", 0.1667, 0.8333, 0.3726], ["Si", 0.0, 0.0, 0.3726], ["Si", 0.1667, 0.3333, 0.3726], ["Si", 0.3333, 0.6667, 0.3726], ["Si", 0.3333, 0.1667, 0.3726], ["Si", 0.5, 0.5, 0.3726], ["Si", 0.6667, 0.8333, 0.3726], ["Si", 0.5, 1.0, 0.3726], ["Si", 0.6667, 0.3333, 0.3726], ["Si", 0.8333, 0.6667, 0.3726], ["Si", 0.8333, 0.1667, 0.3726], ["C", 0.1667, 0.6667, 0.3591], ["C", 0.3333, 0.0, 0.3591], ["C", 0.1667, 0.1667, 0.3591], ["C", 0.3333, 0.5, 0.3591], ["C", 0.5, 0.8333, 0.3591], ["C", 0.5, 0.3333, 0.3591], ["C", 0.6667, 0.6667, 0.3591], ["C", 0.8333, 0.0, 0.3591], ["C", 0.6667, 0.1667, 0.3591], ["C", 0.8333, 0.5, 0.3591], ["C", 0.0, 0.8333, 0.3591], ["C", 0.0, 0.3333, 0.3591], ["H", 0.1667, 0.6667, 0.3361], ["H", 0.3333, 0.0, 0.3361], ["H", 0.1667, 0.1667, 0.3361], ["H", 0.3333, 0.5, 0.3361], ["H", 0.5, 0.8333, 0.3361], ["H", 0.5, 0.3333, 0.3361], ["H", 0.6667, 0.6667, 0.3361], ["H", 0.8333, 0.0, 0.3361], ["H", 0.6667, 0.1667, 0.3361], ["H", 0.8333, 0.5, 0.3361], ["H", 0.0, 0.8333, 0.3361], ["H", 0.0, 0.3333, 0.3361], ["Si", 0.9967, 0.4966, 0.0008], ["Si", 0.1665, 0.8324, 0.9995], ["Si", 0.9957, 0.0005, 0.9979], ["Si", 0.1626, 0.3343, 0.9982], ["Si", 0.3376, 0.6699, 0.9984], ["Si", 0.3313, 0.167, 0.9982], ["Si", 0.4986, 0.4986, 1.0], ["Si", 0.6673, 0.8389, 0.9996], ["Si", 0.5, 0.0012, 0.9986], ["Si", 0.664, 0.3366, 0.9997], ["Si", 0.8351, 0.6677, 0.0096], ["Si", 0.8284, 0.1682, 0.0005], ["C", 0.1674, 0.6661, 0.0127], ["C", 0.3325, 0.0005, 0.0123], ["C", 0.164, 0.1666, 0.0118], ["C", 0.3324, 0.5008, 0.0124], ["C", 0.5006, 0.8355, 0.0132], ["C", 0.4969, 0.3329, 0.0135], ["C", 0.6665, 0.6688, 0.0133], ["C", 0.8328, 0.0017, 0.0133], ["C", 0.6628, 0.169, 0.0135], ["C", 0.8318, 0.4994, 0.0148], ["C", 0.0014, 0.8367, 0.0136], ["C", 0.9983, 0.3323, 0.0139], ["Si", 0.1679, 0.6666, 0.0535], ["Si", 0.3339, 0.0003, 0.0533], ["Si", 0.1659, 0.167, 0.053], ["Si", 0.3323, 0.4994, 0.0534], ["Si", 0.5, 0.8343, 0.0537], ["Si", 0.4983, 0.332, 0.0538], ["Si", 0.6659, 0.667, 0.055], ["Si", 0.8335, 0.0008, 0.0537], ["Si", 0.665, 0.1666, 0.0538], ["Si", 0.8329, 0.4988, 0.0554], ["Si", 0.0013, 0.835, 0.0549], ["Si", 0.0004, 0.3328, 0.054], ["C", 0.1667, 0.5, 0.0675], ["C", 0.3333, 0.8333, 0.0675], ["C", 0.1667, 1.0, 0.0675], ["C", 0.3333, 0.3333, 0.0675], ["C", 0.5, 0.6667, 0.0675], ["C", 0.5, 0.1667, 0.0675], ["C", 0.6667, 0.5, 0.0675], ["C", 0.8333, 0.8333, 0.0675], ["C", 0.6667, 1.0, 0.0675], ["C", 0.8333, 0.3333, 0.0675], ["C", 0.0, 0.6667, 0.0675], ["C", 0.0, 0.1667, 0.0675], ["Si", 0.1667, 0.5, 0.1083], ["Si", 0.3333, 0.8333, 0.1083], ["Si", 0.1667, 1.0, 0.1083], ["Si", 0.3333, 0.3333, 0.1083], ["Si", 0.5, 0.6667, 0.1083], ["Si", 0.5, 0.1667, 0.1083], ["Si", 0.6667, 0.5, 0.1083], ["Si", 0.8333, 0.8333, 0.1083], ["Si", 0.6667, 1.0, 0.1083], ["Si", 0.8333, 0.3333, 0.1083], ["Si", 0.0, 0.6667, 0.1083], ["Si", 0.0, 0.1667, 0.1083], ["C", 0.1667, 0.6667, 0.1218], ["C", 0.3333, 0.0, 0.1218], ["C", 0.1667, 0.1667, 0.1218], ["C", 0.3333, 0.5, 0.1218], ["C", 0.5, 0.8333, 0.1218], ["C", 0.5, 0.3333, 0.1218], ["C", 0.6667, 0.6667, 0.1218], ["C", 0.8333, 0.0, 0.1218], ["C", 0.6667, 0.1667, 0.1218], ["C", 0.8333, 0.5, 0.1218], ["C", 0.0, 0.8333, 0.1218], ["C", 0.0, 0.3333, 0.1218], ["Si", 0.1667, 0.6667, 0.1624], ["Si", 0.3333, 0.0, 0.1624], ["Si", 0.1667, 0.1667, 0.1624], ["Si", 0.3333, 0.5, 0.1624], ["Si", 0.5, 0.8333, 0.1624], ["Si", 0.5, 0.3333, 0.1624], ["Si", 0.6667, 0.6667, 0.1624], ["Si", 0.8333, 0.0, 0.1624], ["Si", 0.6667, 0.1667, 0.1624], ["Si", 0.8333, 0.5, 0.1624], ["Si", 0.0, 0.8333, 0.1624], ["Si", 0.0, 0.3333, 0.1624], ["C", 1.0, 0.5, 0.1758], ["C", 0.1667, 0.8333, 0.1758], ["C", 0.0, 0.0, 0.1758], ["C", 0.1667, 0.3333, 0.1758], ["C", 0.3333, 0.6667, 0.1758], ["C", 0.3333, 0.1667, 0.1758], ["C", 0.5, 0.5, 0.1758], ["C", 0.6667, 0.8333, 0.1758], ["C", 0.5, 1.0, 0.1758], ["C", 0.6667, 0.3333, 0.1758], ["C", 0.8333, 0.6667, 0.1758], ["C", 0.8333, 0.1667, 0.1758], ["Si", 1.0, 0.5, 0.2165], ["Si", 0.1667, 0.8333, 0.2165], ["Si", 0.0, 0.0, 0.2165], ["Si", 0.1667, 0.3333, 0.2165], ["Si", 0.3333, 0.6667, 0.2165], ["Si", 0.3333, 0.1667, 0.2165], ["Si", 0.5, 0.5, 0.2165], ["Si", 0.6667, 0.8333, 0.2165], ["Si", 0.5, 1.0, 0.2165], ["Si", 0.6667, 0.3333, 0.2165], ["Si", 0.8333, 0.6667, 0.2165], ["Si", 0.8333, 0.1667, 0.2165], ["C", 0.1667, 0.6667, 0.2301], ["C", 0.3333, 0.0, 0.2301], ["C", 0.1667, 0.1667, 0.2301], ["C", 0.3333, 0.5, 0.2301], ["C", 0.5, 0.8333, 0.2301], ["C", 0.5, 0.3333, 0.2301], ["C", 0.6667, 0.6667, 0.2301], ["C", 0.8333, 0.0, 0.2301], ["C", 0.6667, 0.1667, 0.2301], ["C", 0.8333, 0.5, 0.2301], ["C", 0.0, 0.8333, 0.2301], ["C", 0.0, 0.3333, 0.2301], ["H", 0.1667, 0.6667, 0.2531], ["H", 0.3333, 0.0, 0.2531], ["H", 0.1667, 0.1667, 0.2531], ["H", 0.3333, 0.5, 0.2531], ["H", 0.5, 0.8333, 0.2531], ["H", 0.5, 0.3333, 0.2531], ["H", 0.6667, 0.6667, 0.2531], ["H", 0.8333, 0.0, 0.2531], ["H", 0.6667, 0.1667, 0.2531], ["H", 0.8333, 0.5, 0.2531], ["H", 0.0, 0.8333, 0.2531], ["H", 0.0, 0.3333, 0.2531], ["O", 0.8582, 0.0609, 0.7586], ["La", 0.6629, 0.0507, 0.8541], ["La", 0.2656, 0.8371, 0.8656], ["O", 0.5149, 0.5101, 0.9653], ["O", 0.0591, 0.8638, 0.676], ["O", 0.4961, 0.5209, 0.6246], ["La", 0.3178, 0.2037, 0.8606], ["O", 0.9116, 0.2882, 0.7019], ["O", 0.3805, 0.1676, 0.9056], ["La", 0.1455, 0.9808, 0.928], ["O", 0.9667, 0.7001, 0.9123], ["O", 0.9972, 0.5055, 0.6268], ["O", 0.6691, 0.34, 0.6241], ["O", 0.1187, 0.9569, 0.8651], ["La", 0.1398, 0.4358, 0.8608], ["O", 0.9853, 0.9824, 0.963], ["O", 0.0206, 0.1717, 0.8404], ["La", 0.734, 0.8805, 0.6515], ["La", 0.9733, 0.883, 0.7206], ["O", 0.5576, 0.2177, 0.682], ["La", 0.1446, 0.1228, 0.6586], ["O", 0.0604, 0.4536, 0.7503], ["La", 0.9655, 0.2836, 0.7891], ["O", 0.0538, 0.6187, 0.8557], ["O", 0.8482, 0.5251, 0.6798], ["O", 0.35, 0.8244, 0.9107], ["O", 0.3328, 0.3432, 0.6793], ["O", 0.7495, 0.3141, 0.8691], ["Hf", 0.3924, 0.3812, 0.7844], ["La", 0.8574, 0.4497, 0.732], ["O", 0.6647, 0.0329, 0.9114], ["O", 0.19, 0.2849, 0.7744], ["O", 0.8389, 0.6688, 0.6267], ["O", 0.5376, 0.8128, 0.7427], ["O", 0.0271, 0.7137, 0.7465], ["O", 0.0039, 0.433, 0.9025], ["O", 0.5891, 0.6559, 0.6834], ["O", 0.1571, 0.3384, 0.9629], ["O", 0.3299, 0.1507, 0.6266], ["O", 0.4587, 0.4004, 0.8283], ["La", 0.4268, 0.2009, 0.7233], ["Hf", 0.9579, 0.9638, 0.8441], ["O", 0.5046, 0.9971, 0.9632], ["La", 0.6689, 0.3582, 0.8214], ["O", 0.667, 0.2203, 0.7454], ["La", 0.9408, 0.2051, 0.928], ["La", 0.5854, 0.439, 0.66], ["O", 0.876, 0.9936, 0.6878], ["O", 0.7356, 0.7147, 0.7425], ["O", 0.3406, 0.422, 0.8818], ["O", 0.3819, 0.972, 0.7342], ["La", 0.736, 0.6572, 0.9395], ["O", 0.8262, 0.14, 0.624], ["La", 0.3067, 0.5379, 0.6592], ["Hf", 0.5338, 0.6365, 0.7246], ["O", 0.3326, 0.1695, 0.9629], ["La", 0.7065, 0.0534, 0.7184], ["O", 0.812, 0.1648, 0.9663], ["La", 0.1343, 0.6308, 0.9352], ["Hf", 0.8648, 0.5281, 0.8811], ["O", 0.3189, 0.562, 0.7134], ["La", 0.8019, 0.2832, 0.6573], ["La", 0.1442, 0.3162, 0.7242], ["Hf", 0.3614, 0.6783, 0.8085], ["O", 0.6648, 0.8318, 0.9646], ["O", 0.1653, 0.8266, 0.6246], ["O", 0.6696, 0.4932, 0.9044], ["O", 0.4755, 0.6028, 0.7884], ["O", 0.1521, 0.8264, 0.9648], ["O", 0.5933, 0.9546, 0.675], ["O", 0.731, 0.1769, 0.8125], ["La", 0.3445, 0.364, 0.9303], ["O", 0.3597, 0.7, 0.6236], ["O", 0.2734, 0.7861, 0.7901], ["La", 0.2474, 0.7239, 0.7307], ["O", 0.1147, 0.1664, 0.9096], ["O", 0.7768, 0.5828, 0.8486], ["O", 0.1668, 0.3331, 0.6269], ["O", 0.9756, 0.4853, 0.9668], ["La", 0.4949, 0.0327, 0.7814], ["La", 0.5737, 0.615, 0.8656], ["O", 0.6705, 0.3592, 0.9652], ["O", 0.1918, 0.6944, 0.6772], ["O", 0.1646, 0.4921, 0.8132], ["O", 0.1736, 0.1106, 0.7161], ["O", 0.7576, 0.8791, 0.8571], ["O", 0.9715, 0.9853, 0.6239], ["O", 0.3677, 0.6799, 0.8517], ["O", 0.8505, 0.4675, 0.7885], ["O", 0.4512, 0.2289, 0.7835], ["Hf", 0.0139, 0.6803, 0.6553], ["O", 0.9417, 0.8723, 0.8069], ["La", 0.3839, 0.9509, 0.6582], ["La", 0.5868, 0.2016, 0.9285], ["La", 0.018, 0.692, 0.7974], ["O", 0.4406, 0.0592, 0.8454], ["O", 0.5522, 0.8772, 0.8104], ["O", 0.4613, 0.4324, 0.7423], ["Hf", 0.5276, 0.8476, 0.9337], ["La", 0.7221, 0.8414, 0.7818], ["O", 0.5743, 0.7072, 0.913], ["O", 0.5243, 0.0082, 0.6218], ["O", 0.3515, 0.6832, 0.963]]}, "definitions": "The barrier for holes is the channel's valence edge less the insulator's, and that for electrons is the insulator's conduction edge less the channel's. By our own rule, the glass's valence edge passes over one filled level for every 20 anions, which in oxides usually puts it 0.2 to 0.7 eV under the highest, and with nitrogen can put it further. Its conduction edge passes over up to as many empty levels that are spread over fewer than ten atoms.", "run_times": ["r²SCAN and HSE06 on the channel's crystal (8 atoms): 8 s on 16 vCPUs (Intel Xeon).", "melt, quench and vibrations of the glass with PET-MAD, 6 runs (91 atoms): 1,328 to 1,493 s each on 4 vCPUs (AMD EPYC).", "r²SCAN relaxation of the glass in the DFT code, 6 runs (91 atoms): 168 to 348 s each on 16 vCPUs (AMD EPYC, Intel Xeon).", "levels of the glass in the DFT code, once with HSE06 and twice with dielectric-dependent PBE0, 6 runs (91 atoms): 283 to 843 s each on 16 vCPUs (AMD EPYC, Intel Xeon).", "melt and quench of the insulator on the channel with PET-MAD, 10 runs (271 atoms): 712 to 1,707 s each on 16 vCPUs (AMD EPYC, Intel Xeon).", "r²SCAN relaxation of the stack in the DFT code, 10 runs (367 atoms): 239 to 702 s each on 16 vCPUs (AMD EPYC, Intel Xeon)."]}